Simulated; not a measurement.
{"formula": "K3NaCe2O6", "space_group": "C2/m", "property": "spin–orbit splittings at the band edges", "method": {"name": "r²SCAN with spin–orbit coupling", "program": "dft", "known_error": "In our tests on 11 semiconductors with no atom heavier than tellurium, r²SCAN's split-off energies were typically 5% under the measured ones (in Carrier and Wei, arXiv:cond-mat/0403409), while its gaps are usually too narrow, and its spin splittings have had only one test against measurement (Sakano et al., arXiv:1205.3005)."}, "notes": ["The bands, and so the gap, were made self-consistent with spin–orbit coupling, with no atom moved.", "The crystal has an inversion, which with time reversal keeps every level twofold, so no band's spins are split.", "Coordinates of k are in the reciprocal axes of the conventional cell.", "The remaining notes are on the crystal's structure and ground state.", "The gap in r²SCAN is typically 20 to 30% too narrow, by our tests."], "structure": {"cell": {"a": 6.127, "b": 10.606, "c": 6.486, "beta": 108.25}, "sites": [["K", "2a", 0, 0, 0], ["K", "4g", 0, 0.3446, 0], ["Na", "2d", 0, 0.5, 0.5], ["Ce", "4h", 0, 0.1672, 0.5], ["O", "4i", 0.1976, 0, 0.6901], ["O", "8j", 0.2491, 0.3155, 0.6937]], "relaxed_in": "r²SCAN", "starting_structure": "a calculated one from the Alexandria database"}, "values": {"r²SCAN_gap_without_the_coupling_eV": 2.69, "r²SCAN_gap_with_the_coupling_eV": 2.6, "valence_top_at": "Γ", "conduction_bottom_at": "zone-boundary point k = (0, 0, 0.5)", "valence_spin_splitting_meV": 0, "valence_spin_splitting_coefficient_α_eV_Å": 0, "conduction_spin_splitting_meV": 0, "conduction_spin_splitting_coefficient_α_eV_Å": 0}, "ground_state": {"method": "r²SCAN", "program": "dft", "energy_above_hull_meV_per_atom": 0, "magnetic_order": "none"}, "notes_on_the_results": {"notes": ["Without the coupling, neither edge is a threefold level that lies clear of the other bands, so no split-off energy is given."]}, "run_times": {"this_property": ["r²SCAN+SOC single point with band energies (12 atoms, 45 k-points, with a search for the band edges over many further k-points): 19 s on 16 vCPUs (Intel Xeon)."]}}